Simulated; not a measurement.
{"formula": "Cs3Sb2Br9", "space_group": "P-3m1", "property": "effective masses", "method": {"name": "r²SCAN+rVV10 without spin–orbit coupling or phonons, as the bare bands' conductivity masses, averaged over each edge's carriers at 300 K", "program": "The DFT code and BoltzTraP2 26.3.1", "known_error": "In our tests against HSE06 with spin–orbit coupling, r²SCAN's mean masses were 8% off for the electrons of 12 semiconductors and 13% off for the holes of nine, which were mostly too light."}, "notes": ["A carrier's mass is the harmonic mean over directions.", "The distance to the next band is the least at one k-point, among the states within 0.1 eV of the edge.", "Spin–orbit coupling on its heavy atoms can change the masses markedly.", "The remaining notes are on the crystal's structure and ground state.", "The gap of a halide in r²SCAN+rVV10 is typically 25 to 35% too narrow, by our tests.", "With spin–orbit coupling a gap in r²SCAN+rVV10 is usually too narrow, so it needn't be nearer the real one than the gap without."], "caution": "Some of these results are doubtful; see the notes after them.", "values": {"electron_mass_mₑ": 0.43, "electron_masses_by_direction_mₑ": {"in the ab plane": 0.44, "along c": 0.43}, "electron_density_of_states_mass_mₑ": 0.9, "effective_density_of_conduction_states_at_300_K_per_cm3": 2.1e+19, "conduction_bottom_at": "Γ", "distance_to_the_next_conduction_band_eV": 0.17, "hole_mass_mₑ": 0.89, "hole_masses_by_direction_mₑ": {"in the ab plane": 2.1, "along c": 0.42}, "hole_density_of_states_mass_mₑ": 1.8, "effective_density_of_valence_states_at_300_K_per_cm3": 6.1e+19, "valence_top_at": "Γ", "distance_to_the_next_valence_band_eV": 1.29}, "structure": {"cell": {"a": 7.829, "c": 9.668}, "sites": [["Cs", "1a", 0, 0, 0], ["Cs", "2d", "1/3", "2/3", 0.3305], ["Sb", "2d", "1/3", "2/3", 0.8087], ["Br", "3e", 0.5, 0, 0], ["Br", "6i", 0.1676, 0.8324, 0.6602]], "relaxed_in": "r²SCAN+rVV10", "starting_structure": "a measured one from the Crystallography Open Database"}, "ground_state": {"method": "r²SCAN+rVV10", "program": "dft", "energy_above_hull_meV_per_atom": 0, "magnetic_order": "none"}, "notes_on_the_results": {"notes": ["With spin–orbit coupling the conduction bottom is at A, so the electrons' masses may differ from these."]}, "run_times": {"this_property": ["r²SCAN+rVV10 single point with band energies, 5 runs (14 atoms, 18 k-points): from 8 s (bands at 20 k-points) to 29 s (bands at 320 k-points) on 16 vCPUs (AMD EPYC), summing to 1.7 min.", "r²SCAN+rVV10 single point with band energies (14 atoms, 18 k-points, bands at 1 k-point): 10 s on 4 vCPUs (AMD EPYC).", "BoltzTraP2, band interpolation and Boltzmann transport (14 atoms, 4 bands, 331 irreducible k-points): 5 s on 4 vCPUs (AMD EPYC).", "Together these used 29 vCPU-minutes."]}}